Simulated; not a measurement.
{"formula": "Li3DyP2", "space_group": "P-3m1", "property": "band gap", "method": {"name": "HSE06, without phonons or spin–orbit coupling", "program": "our DFT code", "known_error": "In our tests on six semiconductors with 4f electrons in the core, HSE06's gap was narrower than the measured one, mostly an edge of absorption, by 0.35 eV on average and by up to 0.6."}, "notes": ["Real 4f levels can lie within the gap, and absorb light below it.", "The remaining notes are on the crystal's structure and ground state.", "Dy is calculated as trivalent, with its 4f electrons held in the core, so their moment and levels are left out. Its PAW file is pslibrary's, regenerated with an added f projector that was set by agreement with VASP."], "values": {"band_gap_eV": 0.75, "gap_type": "indirect", "valence_top_at": "Γ", "conduction_bottom_at": "L", "least_direct_gap_eV": 1.76, "least_direct_gap_at": "L"}, "structure": {"cell": {"a": 4.1, "c": 6.607}, "sites": [["Li", "1a", 0, 0, 0], ["Li", "2d", "1/3", "2/3", 0.1464], ["Dy", "1b", 0, 0, 0.5], ["P", "2d", "1/3", "2/3", 0.7518]], "relaxed_in": "r²SCAN", "starting_structure": "a calculated one, made by putting other elements into a structure from the Materials Project or the Crystallography Open Database and relaxing it with the learned potential PET-OMat"}, "ground_state": {"method": "r²SCAN", "program": "our DFT code", "energy_above_hull_meV_per_atom": 0, "band_gap_eV": 0.51, "magnetic_order_without_4f_moments": "none"}, "run_times": {"this_property": ["Our DFT code, HSE06 single point with band energies (6 atoms, 196 k-points, bands at 2 k-points): 36 s on 16 vCPUs (AMD EPYC)."]}}